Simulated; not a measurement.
{"formula": "K2VW3O12", "space_group": "C2/m", "property": "magnetic ground state among collinear orders", "method": {"name": "r²SCAN+U (U = 1 eV on V and 3 eV on W)", "program": "dft", "known_error": "On oxides and halides with a U in our tests, it told rightly whether a magnet has a net moment or is an antiferromagnet in 158 of 184, missed measured ordered moments by 0.3 μB on average, and gave an order to 10 of 11 that really have none. Its competing phases and elements may have used any of our builds. Put on one zero, their energies agreed within 0.13 meV per atom in nine of ten, but about one magnetic run in fifty ended in another state."}, "notes": ["The moments are spins alone, and a site's is that within a sphere whose radius is about 0.4 of its atom's shortest bond.", "The values with spin–orbit coupling rest on a further run, with no atom moved and the spins started along c. All the others leave it out.", "A U can give moments to a compound with one d electron that really has none, as it does the metal SrVO₃, and VO₂, whose ions really pair.", "With a U, an order of the d orbitals can distort a crystal far more than it really does."], "caution": "Some of these results are doubtful; see the notes after them.", "structure": {"cell": {"a": 12.279, "b": 7.254, "c": 7.168, "beta": 124.31}, "sites": [["K", "4i", 0.3524, 0, 0.6386], ["V", "2a", 0, 0, 0], ["W", "2c", 0, 0, 0.5], ["W", "4e", 0.25, 0.25, 0], ["O", "4i", 0.0618, 0, 0.3146], ["O", "4i", 0.3133, 0, 0.0582], ["O", "8j", 0.1243, 0.1861, 0.0582], ["O", "8j", 0.1286, 0.186, 0.6869]], "relaxed_in": "r²SCAN+U (U = 1 eV on V and 3 eV on W)", "starting_structure": "a calculated one from the Alexandria database"}, "values": {"magnetic_order": "antiferromagnetic", "kind_of_order_is_decided_in_this_method": true, "net_moment_μB_per_formula_unit": 0.0, "site_moments_μB": {"V": [0.78, -0.78]}, "with_spin_orbit": {"sizes_of_spin_moments_μB": {"V": 0.78}}, "without_it_on_the_same_k_points": {"sizes_of_spin_moments_μB": {"V": 0.78}}, "list_of_orders": [{"order": "the ground state's order (spins opposed in all of the V–V pairs at 7.13 Å and all at 7.17 Å)", "energy_meV_per_magnetic_atom": -0.5}, {"order": "spins opposed in half of the V–V pairs at 7.13 Å and all at 7.17 Å", "energy_meV_per_magnetic_atom": -0.5}, {"order": "spins opposed in none of the V–V pairs at 7.13 Å and all at 7.17 Å", "energy_meV_per_magnetic_atom": -0.5}, {"order": "parallel spins", "energy_meV_per_magnetic_atom": 0}]}, "ground_state": {"method": "r²SCAN+U", "program": "dft", "energy_above_hull_meV_per_atom": 35}, "notes_on_the_results": {"notes": ["By their coarse meshes of k-points, the list's energies can be several meV off.", "The crystal's structure is within 0.1 Å of space group R-3m.", "The crystal's relaxation began in space group R-3m with 18 atoms in the primitive cell, and didn't keep that symmetry.", "Spins are opposed in all of the V–V pairs at 7.13 Å and in all at 7.17 Å. With its spins parallel, the net moment is 1.00 μB per formula unit, which counts the spin outside the spheres too. The spins lie 7.1 Å or more apart and hardly couple, so they would be paramagnetic at all but the lowest temperatures.", "This is the lowest state found from seven collinear starts. The list's distances and energies, per V, are from rougher runs with fewer k-points, on the structure relaxed from parallel spins. With the full k-points, and relaxed only where that promised a gain, this state lies 0.5 meV per V below parallel spins. Relaxing this order promised next to no gain, so its structure is the one to which the parallel start relaxed. The list leaves out further states, from 0.0 up.", "The electrons with a U may settle in several states, and this is the lowest that a search found in this cell. The orbitals with a U have less symmetry than the starting structure, and the atoms were free to follow."]}}